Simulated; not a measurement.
{"formula": "ScTaV2O6", "space_group": "R3", "property": "electric field gradients and quadrupole couplings", "method": {"name": "r²SCAN+U (U = 1 eV on V)", "program": "dft", "known_error": "In our tests on 74 crystals, none a known magnet or with a U, 83 quadrupole couplings lay typically 10% from the measured ones, but small ones can be far off, and in four salts with nearly degenerate d orbitals Fe's Mössbauer splittings were mostly 1.6 to 3 times too large."}, "notes": ["The gradients are for atoms at rest. Vzz is the tensor's principal value of largest size. A coupling is the size of eQVzz/h, for the isotope's tabulated quadrupole moment Q (Stone, IAEA, INDC(NDS)-0833, 2021). A site's number counts its element's sites in the structure's order.", "Spin–orbit coupling is left out, which can move the gradients at and beside Ta. In our tests it moved some heavy elements' by next to nothing, and Bi's in Bi₂Se₃ by over half.", "The gradients are those of the magnetic state, whose order, uneven filling of the orbitals or slight distortion can give a site a gradient or an asymmetry that the structure's symmetry forbids. Where it makes a site's atoms differ, the largest is given. An NQR line leaves out the hyperfine field of that order, which would split it.", "The remaining notes are on the crystal's structure and ground state.", "In our tests on oxides, the gap in r²SCAN with a U missed measured ones by 0.5 eV on average, and was about as often too wide as too narrow.", "r²SCAN+U can choose the wrong magnetic order, or give one to a crystal that really has none."], "caution": "Some of these results are doubtful; see the notes after them.", "structure": {"cell": {"a": 5.225, "c": 14.32}, "sites": [["Sc", "3a", 0, 0, 0], ["Ta", "3a", 0, 0, 0.4961], ["V", "3a", 0, 0, 0.2979], ["V", "3a", 0, 0, 0.7978], ["O", "9b", 0.0304, 0.6892, 0.5613], ["O", "9b", 0.0417, 0.3651, 0.0658]], "relaxed_in": "r²SCAN+U (U = 1 eV on V)", "starting_structure": "a calculated one from the Alexandria database"}, "values": {"sites": {"Sc": {"Vzz_1e21_V_per_m2": 1.07, "asymmetry": 0.0, "isotope": "45Sc", "quadrupole_coupling_size_MHz": 5.71, "highest_NQR_line_MHz": 1.22}, "Ta": {"Vzz_1e21_V_per_m2": 3.3, "asymmetry": 0.0, "isotope": "181Ta", "quadrupole_coupling_size_MHz": 253, "highest_NQR_line_MHz": 54.2}, "V1": {"Vzz_1e21_V_per_m2": 0.4, "asymmetry": 0.0, "Vzz_axis": "along c", "isotope": "51V", "quadrupole_coupling_size_MHz": 0.505, "highest_NQR_line_MHz": 0.108}, "V2": {"Vzz_1e21_V_per_m2": 0.65, "asymmetry": 0.0, "Vzz_axis": "along c", "isotope": "51V", "quadrupole_coupling_size_MHz": 0.817, "highest_NQR_line_MHz": 0.175}, "O1": {"Vzz_1e21_V_per_m2": 2.0, "asymmetry": 0.93, "isotope": "17O", "quadrupole_coupling_size_MHz": 1.24, "highest_NQR_line_MHz": 0.331}, "O2": {"Vzz_1e21_V_per_m2": -2.47, "asymmetry": 0.54, "isotope": "17O", "quadrupole_coupling_size_MHz": 1.53, "highest_NQR_line_MHz": 0.436}}}, "ground_state": {"method": "r²SCAN+U", "program": "dft", "energy_above_hull_meV_per_atom": 6, "magnetic_order": "ferrimagnetic"}, "notes_on_the_results": {"notes": ["By Löwdin's projections, V1's d orbitals hold 3.55 electrons, and dxy + dx²−y² − (dxz + dyz)/2 − dz² is +0.03, with z along the axis of Vzz; V2's d orbitals hold 3.55 electrons, and dxy + dx²−y² − (dxz + dyz)/2 − dz² is −0.04, with z along the axis of Vzz. These counts move charge from anions to cations, so they compare only between sites with like neighbours, and to about 0.03 electron. A positive imbalance makes Vzz more positive, but uneven p orbitals, which aren't counted, often outweigh it.", "Where the asymmetry is near 1, Vzz's sign and axis say little.", "The remaining notes are on the crystal's structure and ground state.", "The lowest calculated mixture of competing phases rests on the fitted energy of V, with which that metal's compounds are usually off by 0.1 eV for each of its atoms, and seldom by over 0.3. Alloys and other metal-rich compounds of V are left out in r²SCAN+U, and one of them might lower the mixture.", "Its opposed V moments are equal, as in an antiferromagnet, and it counts as ferrimagnetic only because no symmetry relates their sites."]}, "run_times": {"this_property": ["r²SCAN+U single point with electric field gradients (10 atoms, 7×7×7 k-mesh, spin-polarised): 42 s on 4 vCPUs (AMD EPYC).", "r²SCAN+U single point (10 atoms, 7×7×7 k-mesh, spin-polarised): 57 s on 4 vCPUs (AMD EPYC).", "Together these used 6.6 vCPU-minutes."]}}